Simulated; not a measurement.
{"formula": "SrC2", "space_group": "Immm", "property": "orbital make-up of the electronic states", "method": {"name": "r²SCAN, with Löwdin's projections of the states", "program": "our DFT code", "known_error": "In our tests on 61 crystals, our DFT code and VASP agreed within 0.05 eV on a centre and 1 point on a share nine times in ten, but another choice of orbitals often changes a share by 10 to 60% of itself, and typically moves a centre by 0.1 eV, or by 0.3 for an early metal's d and 0.7 for a metal's p."}, "notes": ["Our DFT code projects the states on free atoms' orbitals, made orthogonal by Löwdin's method, and our own script averages over energy, so counts and shares are approximate.", "A shell's centre is the mean energy of the middle 80% of its filled states, over all its element's atoms, and its marks are the means around their 10% and 90% points. Its count includes its share of the bonds, so a formally empty shell has one too.", "Energies are from the valence-band top, and states are counted down to −17 eV. A shell may have gaps between its marks, so its centre is a mean and needn't be a level. Weight in a distant band can pull a mark far out, and the centre too.", "The shares of the highest filled and the lowest empty state are means over any states that are degenerate with them. Those within 0.3 eV can differ, since a flatter band nearby can outweigh that state.", "The rest of the states lies in shells that aren't named, such as most elements' outer s, or in no orbital, as between the atoms. Most metals' empty p shells aren't projected on, so their neighbours' counts and shares take in part of that weight.", "The empty d shell of Sr is projected on for the shares, and not for the counts.", "The d shell of Sr is wide enough to take in part of the neighbours' states, so its weight in the filled states can be too high.", "The remaining notes are on the crystal's structure and ground state.", "The gap in r²SCAN is typically 20 to 30% too narrow, by our tests."], "values": {"filled_shells": {"C 2p": {"electrons_per_atom": 3.3, "centre_eV": -1.59, "lower_mark_eV": -7.1, "upper_mark_eV": -0.5}}, "shares_within_0.3_eV_of_the_valence_band_top_percent": {"C 2p": 69, "Sr 4d": 11, "the rest": 21}, "shares_within_0.3_eV_of_the_conduction_band_bottom_percent": {"Sr 4d": 65, "C 2p": 35, "the rest": 1}, "shares_of_the_highest_filled_state_percent": {"C 2p": 70, "Sr 4d": 9, "the rest": 21}, "shares_of_the_lowest_empty_state_percent": {"Sr 4d": 61, "C 2p": 39}}, "structure": {"cell": {"a": 4.078, "b": 5.068, "c": 5.685}, "sites": [["Sr", "2a", 0, 0, 0], ["C", "4h", 0, 0.1234, 0.5]], "relaxed_in": "r²SCAN", "starting_structure": "a calculated one from the Alexandria database"}, "ground_state": {"method": "r²SCAN", "program": "our DFT code", "energy_above_hull_meV_per_atom": 16, "magnetic_order": "none"}, "notes_on_the_results": {"notes": ["The remaining notes are on the crystal's structure and ground state.", "Another structure of this formula, one from the Materials Project in space group C2/c, lies 9 meV per atom below the crystal."]}, "run_times": {"this_property": ["Our DFT code, r²SCAN single point with density of states, 2 runs (3 atoms, 8×8×8 k-mesh, 17×17×17 k-mesh for the density of states): 17 s each on 4 vCPUs (Intel Xeon).", "Of these, the runs added for the analysis of the shells (methods run: r²SCAN) used 68 vCPU-seconds.", "Of these, the runs added for the analysis of the band edges (methods run: r²SCAN) used 68 vCPU-seconds.", "A calculation may also rest on runs that weren't added for it."]}}